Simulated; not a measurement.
{"reaction": "Hf(NMe2)3(OtBu) → Hf(NMe2)2(OtBu) + NMe2", "what": "Loss of NMe2 from (tert-butoxo)tris(dimethylamido)hafnium as a radical, in the gas", "ligands": {"NMe2": "dimethylamido", "OtBu": "tert-butoxo"}, "about": "Each species is calculated as one uncharged molecule in vacuum, in its lowest form found, whatever its form in a real solid, liquid or vapour. Molecules are chosen to fill series, and some have never been made.", "series": ["Loss of NMe2 from M(NMe2)3(OtBu) as a radical, in the gas", "Loss of X from Hf(OtBu)X3 as a radical, in the gas", "Loss of NMe2 from Hf(NMe2)3Z as a radical, in the gas"], "method": {"program": "The DFT code, in Gaussian basis sets, with all electrons and scalar relativity (X2C).", "structures": "Shapes, conformers and spins were searched with the learned potential OrbMol-v2. The lowest few of each spin were then relaxed in PBE0-D3(BJ), which also gave the harmonic vibrations. That used x2c-TZVPPall on C and H, and the energies' basis on other atoms.", "energies": "Single points on those structures, each with a search for lower electronic states, in x2c-TZVPPall (quadruple zeta from K on) with added diffuse functions, and with no counterpoise correction. Open shells are unrestricted, and so is a singlet where that lowers it. Each species has the spin that is lowest in ωB97M-V, which is the main method. ωB97M(2) is a double hybrid. Its second-order term can fail badly for a partly filled d shell, above all in the first row.", "thermal_terms": "An ideal gas at 1 bar, of rigid rotors with PBE0-D3(BJ)'s unscaled harmonic vibrations. The entropy of modes under about 100 cm⁻¹ is damped by Grimme's formula. Only one conformer counts, so entropies and free energies of floppy molecules are rough. All the methods share these terms, and the spin–orbit shift.", "charges_and_bond_orders": "Intrinsic charges and spin populations come from the DFT code's own form of intrinsic atomic orbitals, and bond orders are Wiberg–Mayer indices in similar orbitals.", "spin_orbit_coupling": "Its shift is that of self-consistent two-component PBE0, in a triple-zeta basis with spin–orbit core potentials on heavy atoms. A light degenerate radical has its first-order lowering instead, and a free F, Cl or Br atom has its hydride's shift plus that lowering (an atom's from the DFT code's built-in PBE atom)."}, "check_against_measurements": "This reaction counts as unchecked, as the check had too few cases like it. On 30 measured transition metals' bond enthalpies (nearly all to F, Cl or methyl, and none of them to Zr or Hf), ωB97M-V is off by a mean of 18 kJ/mol (4.8%), and passes the marks that were set beforehand.", "check_of_the_search": "Of 139 random reactions that were searched again, with 2.5 times the effort and other random starts, 0 of 263 species and 2 of 32 saddles came out over 4 kJ/mol lower. The largest fall in a barrier was 41 kJ/mol (13%). The reaction enthalpies moved by a mean of 0.1 kJ/mol (0.04%). That leaves out 1 whose repeat hadn't ended.", "products_less_reactants": {"enthalpy_at_298_K_kJ_per_mol": {"ωB97M-V": 391.3, "PBE0-D3(BJ)": 372.1, "r²SCAN-D4": 362.6, "ωB97M(2)": 394.8}, "agreement": "The 4 values agree on its sign. They span 32 kJ/mol, or 8% of ωB97M-V's.", "no_value": {"CCSD(T)": "A run failed, or lacked memory."}, "its_parts_kJ_per_mol": {"ωB97M-V electronic energy": 400.5, "spin–orbit shift": 0.2, "PBE0-D3(BJ) zero-point energy": -10.8, "heating to 298 K": 1.4}, "PBE0-D3(BJ)_entropy_at_298_K_J_per_mol_K": 193, "ωB97M-V_Gibbs_energy_at_1_bar_kJ_per_mol": {"298 K": 334, "500 K": 294, "700 K": 255}, "D3(BJ)_dispersion's_part_of_PBE0's_value_kJ_per_mol": 20.8}, "the_broken_bond_in_PBE0-D3(BJ)": {"ligand": "NMe2", "distances_Å": {"Hf–N": 2.035}, "bond_order": 0.95, "relaxed_force_constant_N_per_m": 305, "ligand's_intrinsic_charge_e": -0.34, "ligand's_Bader_charge_e": -0.61, "electronic_energy_to_part_the_unrelaxed_fragments_kJ_per_mol": 404, "their_relaxation_afterwards_kJ_per_mol": {"the rest": -22, "the ligand": -1}}, "ceilings_on_the_rate": {"method": "A rough ceiling, as no path was searched: the equilibrium constant, times the rate at which the two products would rejoin if every collision of hard spheres 5 Å across did so, and at most kT/h. A barrier to rejoining, a change of spin or the need to line up makes the real rate lower, perhaps by powers of ten. It's the forward rate alone, in the high-pressure limit, so a small molecule at a reactor's pressure can be far slower, and a surface far faster. The rates aren't checked against measurements, and an error of 10 kJ/mol changes one 8-fold at 300 °C. The methods share their entropies, whose error can be tenfold too, and isn't in the spread.", "200 °C": {"log10_of_the_rate_per_s": {"ωB97M-V": -23.2, "PBE0-D3(BJ)": -21.1, "r²SCAN-D4": -20.1, "ωB97M(2)": -23.6}, "spread_across_methods_in_powers_of_ten": 3.6, "in_ωB97M-V": {"set_by": "the products' parting", "ΔH_kJ_per_mol": 390, "log10_of_the_prefactor_of_exp(−ΔH/RT)_per_s": 19.8}}, "300 °C": {"log10_of_the_rate_per_s": {"ωB97M-V": -15.7, "PBE0-D3(BJ)": -14.0, "r²SCAN-D4": -13.1, "ωB97M(2)": -16.0}, "spread_across_methods_in_powers_of_ten": 2.9, "in_ωB97M-V": {"set_by": "the products' parting", "ΔH_kJ_per_mol": 388, "log10_of_the_prefactor_of_exp(−ΔH/RT)_per_s": 19.7}}, "400 °C": {"log10_of_the_rate_per_s": {"ωB97M-V": -10.5, "PBE0-D3(BJ)": -9.0, "r²SCAN-D4": -8.2, "ωB97M(2)": -10.7}, "spread_across_methods_in_powers_of_ten": 2.5, "in_ωB97M-V": {"set_by": "the products' parting", "ΔH_kJ_per_mol": 387, "log10_of_the_prefactor_of_exp(−ΔH/RT)_per_s": 19.6}}}, "species": [{"species": "Hf(NMe2)3(OtBu)", "name": "(tert-butoxo)tris(dimethylamido)hafnium", "formula": "C10H27HfN3O", "spin": "singlet", "starts_relaxed": {"by the learned potential": 40, "by DFT, until clearly higher": 2}, "in_PBE0-D3(BJ)": {"bonds_to_the_centre": [{"ligand": "NMe2", "count": 3, "distances_Å": {"Hf–N": 2.034}, "bond_order": 0.94, "relaxed_force_constant_N_per_m": 301, "ligand's_intrinsic_charge_e": -0.35}, {"ligand": "OtBu", "count": 1, "distances_Å": {"Hf–O": 1.927}, "bond_order": 0.97, "relaxed_force_constant_N_per_m": 366, "ligand's_intrinsic_charge_e": -0.38}], "angles_degrees": {"N–Hf–N": [106, 108], "N–Hf–O": [111, 112]}, "centre's_charge_e": {"intrinsic": 1.41, "Bader": 2.5}, "dipole_moment_D": 0.62, "highest_filled_level_eV": -5.82, "orbital_gap_eV": 5.5, "zero_point_energy_kJ_per_mol": 968.2, "entropy_at_298_K_J_per_mol_K": 685, "strongest_harmonic_infrared_bands_[cm⁻¹,km/mol]": [[991, 364], [1082, 228], [1242, 372], [2963, 695], [2996, 301]], "atoms_Å": "Hf 0.000 0.000 0.000; C -2.864 0.714 -0.465; N -1.532 0.903 -0.986; C -1.525 1.682 -2.196; H -3.346 1.671 -0.217; H -3.519 0.193 -1.180; H -2.848 0.116 0.453; H -2.125 1.212 -2.990; H -0.507 1.799 -2.569; H -1.941 2.688 -2.034; C -0.163 2.317 2.085; N 0.280 0.986 1.757; C 0.928 0.342 2.873; H 0.679 2.969 2.363; H -0.672 2.775 1.234; H -0.863 2.318 2.934; H 1.238 -0.676 2.614; H 0.264 0.268 3.747; H 1.828 0.887 3.193; C 2.801 1.107 -0.936; N 1.653 0.267 -1.150; C 1.774 -0.533 -2.345; H 2.685 1.689 -0.020; H 2.949 1.812 -1.767; H 3.727 0.519 -0.846; H 0.893 -1.169 -2.485; H 1.868 0.091 -3.246; H 2.651 -1.197 -2.312; C -2.249 -3.277 0.590; C -0.745 -3.211 0.355; C -0.388 -3.855 -0.978; C 0.001 -3.895 1.493; O -0.358 -1.866 0.320; H -2.599 -4.310 0.627; H -2.502 -2.792 1.535; H -2.778 -2.761 -0.214; H -0.666 -4.911 -0.994; H 0.686 -3.777 -1.157; H -0.912 -3.349 -1.792; H -0.270 -4.950 1.564; H -0.237 -3.412 2.442; H 1.078 -3.825 1.330"}}, {"species": "Hf(NMe2)2(OtBu)", "name": "(tert-butoxo)bis(dimethylamido)hafnium", "formula": "C8H21HfN2O", "spin": "doublet", "⟨S²⟩_in_ωB97M-V": 0.752, "starts_relaxed": {"by the learned potential": 32, "by DFT, until clearly higher": 2}, "in_PBE0-D3(BJ)": {"bonds_to_the_centre": [{"ligand": "NMe2", "count": 2, "distances_Å": {"Hf–N": 2.026}, "bond_order": 1.0, "relaxed_force_constant_N_per_m": 295, "ligand's_intrinsic_charge_e": -0.34}, {"ligand": "OtBu", "count": 1, "distances_Å": {"Hf–O": 1.906}, "bond_order": 1.06, "relaxed_force_constant_N_per_m": 400, "ligand's_intrinsic_charge_e": -0.34}], "angles_degrees": {"N–Hf–N": [123], "N–Hf–O": [117, 119]}, "centre's_charge_e": {"intrinsic": 1.02, "Bader": 1.92}, "centre's_intrinsic_spin_population": 1.05, "dipole_moment_D": 0.3, "highest_filled_level_eV": -4.09, "orbital_gap_eV": 3.06, "zero_point_energy_kJ_per_mol": 754.6, "entropy_at_298_K_J_per_mol_K": 598, "strongest_harmonic_infrared_bands_[cm⁻¹,km/mol]": [[988, 196], [1085, 232], [1238, 377], [2974, 455], [3011, 152]], "atoms_Å": "Hf 0.000 0.000 0.000; C -2.265 -1.937 0.908; N -1.794 -0.586 0.738; C -2.777 0.377 1.176; H -3.173 -2.129 0.319; H -2.502 -2.154 1.959; H -1.511 -2.663 0.591; H -2.409 1.399 1.045; H -3.024 0.249 2.239; H -3.714 0.288 0.608; C 1.271 -2.724 -0.848; N 1.392 -1.296 -0.703; C 2.686 -0.826 -1.143; H 0.285 -3.073 -0.531; H 2.019 -3.259 -0.245; H 1.406 -3.038 -1.892; H 2.865 -1.063 -2.202; H 2.770 0.258 -1.031; H 3.501 -1.281 -0.562; C 2.143 3.363 -0.566; C 0.715 3.231 -0.055; C 0.600 3.787 1.357; C -0.254 3.943 -0.990; O 0.375 1.869 -0.022; H 2.449 4.410 -0.608; H 2.830 2.830 0.094; H 2.225 2.940 -1.569; H -0.421 3.669 1.727; H 0.856 4.848 1.382; H 1.272 3.251 2.028; H -1.278 3.825 -0.632; H -0.190 3.517 -1.993; H -0.028 5.009 -1.048"}}, {"species": "NMe2", "name": "dimethylaminyl radical", "formula": "C2H6N", "smiles": "C[N]C", "spin": "doublet", "⟨S²⟩_in_ωB97M-V": 0.754}], "run_times": ["search over shapes, conformers and spins, with the learned potential OrbMol-v2, 3 runs (9 to 42 atoms): 11 to 486 s each on 4 vCPUs (AMD EPYC).", "PBE0-D3(BJ) relaxations and vibrations, in the DFT code, 2 runs (33 to 42 atoms): 984 to 1,778 s each on 16 vCPUs (AMD EPYC, Intel Xeon).", "single points in four functionals, with PBE0's charges and bond orders, in the DFT code, 2 runs (33 to 42 atoms): 312 to 386 s each on 16 vCPUs (AMD EPYC).", "PBE0-D3(BJ) relaxations and vibrations, in the DFT code (9 atoms): 16 s on 4 vCPUs (AMD EPYC).", "single points in four functionals, with PBE0's charges and bond orders, in the DFT code (9 atoms): 31 s on 4 vCPUs (AMD EPYC).", "PBE0 single points without and with spin–orbit coupling, in the DFT code, 2 runs (33 to 42 atoms): 51 to 170 s each on 16 vCPUs (AMD EPYC).", "CCSD(T) in a triple-zeta basis, and MP2 in a quadruple-zeta one, in the DFT code (42 atoms): 172 s on one H200.", "CCSD(T), not tried on CPUs once it had given no value on a GPU: 2 s on 4 vCPUs (AMD EPYC).", "PBE0 single points without and with spin–orbit coupling, in the DFT code (9 atoms): 23 s on 4 vCPUs (AMD EPYC).", "CCSD(T) in a triple-zeta basis, and MP2 in a quadruple-zeta one, in the DFT code (9 atoms): 28 s on 8 vCPUs (AMD EPYC).", "PBE0-D3(BJ) single points of the two unrelaxed fragments, in the DFT code (33 atoms): 35 s on 16 vCPUs (AMD EPYC)."]}